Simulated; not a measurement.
{"formula": "Sc6CuZn3", "space_group": "P2_1/m", "property": "magnetic ground state among collinear orders", "method": {"name": "r²SCAN", "program": "dft", "known_error": "On metals with no moment on V to Ni or in an f shell in our tests, it told rightly whether a magnet has a net moment or is an antiferromagnet in 4 of 7, gave moments to 7 of 18 that have no magnetic order, and made weak magnets' moments several times too large. Its competing phases and elements may have used any of our builds. Put on one zero, their energies agreed within 0.13 meV per atom in nine of ten, but about one magnetic run in fifty ended in another state."}, "values": {"magnetic_order": "none", "kind_of_order_is_decided_in_this_method": true, "net_moment_μB_per_formula_unit": 0.0}, "structure": {"cell": {"a": 8.334, "b": 4.7, "c": 10.506, "beta": 109.69}, "sites": [["Sc", "2e", 0.0205, 0.25, 0.4051], ["Sc", "2e", 0.2516, 0.25, 0.006], ["Sc", "2e", 0.3764, 0.25, 0.3434], ["Sc", "2e", 0.3777, 0.25, 0.6315], ["Sc", "2e", 0.6413, 0.25, 0.1631], ["Sc", "2e", 0.8401, 0.25, 0.8262], ["Cu", "2e", 0.5592, 0.25, 0.8843], ["Zn", "2e", 0.1077, 0.25, 0.7246], ["Zn", "2e", 0.7335, 0.25, 0.5295], ["Zn", "2e", 0.9694, 0.25, 0.1251]], "relaxed_in": "r²SCAN", "starting_structure": "a calculated one from the Alexandria database"}, "ground_state": {"method": "r²SCAN", "program": "dft", "energy_above_hull_meV_per_atom": 55}, "notes_on_the_results": {"notes": ["No lower state came from starting with parallel or opposed spins."]}}